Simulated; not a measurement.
{"material": "amorphous SiO₂/largely crystalline HfO₂ with an oxide layer of Pr", "family": "dipole layers between amorphous silica and largely crystalline hafnia", "design": {"dopant": "Pr", "codopant": null, "share": 50}, "added_cations_1e14_per_cm2": {"Pr": 7.26}, "method": "Learned potentials made this structure. NEP89 quenched the two films, and PET-MAD relaxed them, and then, with every mass set to 25 u, melted the middle of the stack at 5000 K, held it at 3200 K for 4.5 ps, cooled it to 1400 K in 9 ps and then to 100 K, and relaxed it. r²SCAN in our DFT code at 500 eV (PAW, Γ point, dipole correction) then relaxed it for up to 12 steps, towards 0.12 eV/Å. Atoms tagged 0 stayed where the potentials put them, and those tagged 2 moved as one body. The undoped stacks' and crystalline oxides' values were calculated beforehand in our DFT code, with the same PAW files. A threshold shift is the vacuum step of a blank, which is the same stack with a layer of HfO₂, less this stack's. The learned potential is poor for open 4f shells, so it melted La in place of Pr, and only the DFT relaxation tells the two apart. There Pr is trivalent, with its 4f electrons held in the core, so their levels are left out of the gap.", "check_against_measurements": "This method missed its check: for six elements, differences between mean shifts were 0.32 V off, where 0.25 was allowed and predicting no change gives 0.44. That supports a large change's direction, and not its size. The other quantities are unchecked. No measured shift was compared for Pr.", "limits": "There is no silicon channel, gate metal or fixed charge, and the layer was put at the interface by hand. The potentials have no explicit long-range electrostatics. PET-MAD's energies favour large dipoles more than r²SCAN's do, so it probably exaggerates differences between layers. The slab's free faces can set its gap. The melt's height is fixed by an assumed volume for each oxide, which the added thickness mostly repeats.", "note": "This is one small glass. Its step scatters from glass to glass by 0.6 to 1.2 V, depending on the layer, so only the mean of many is a prediction. A state's shares are as our DFT code divides it among the atoms, and another division would give other shares.", "caution": "Some of these results are doubtful; see the notes after them.", "zero_of_the_shifts": "The blank only adds HfO₂ to HfO₂, which should shift nothing, yet its vacuum step lies 0.26 ± 0.05 V from that of the stack with no layer, for an unknown cause. So the zero of these shifts is unsure by about that much, and those from the blank were mostly more negative than the measured ones.", "threshold_shift_of_all_cells_V": {"mean": -0.682, "standard_error": 0.071, "cells": 128, "mean_from_the_stack_with_no_layer": -0.417}, "r2SCAN": {"vacuum_step_hafnia_less_silica_eV": -0.488, "slab_gap_eV": 3.984, "highest_filled_state_shares": {"Si": 0.01, "O": 0.94, "Hf": 0.0, "Pr": 0.05}, "lowest_empty_state_shares": {"Si": 0.2, "O": 0.67, "Hf": 0.01, "Pr": 0.12}, "threshold_shift_V": -1.113, "largest_force_left_eV_per_angstrom": 0.575, "dopants": {"Pr": {"effective_coordination_number": 4.78, "oxygen_bond_angstrom": 2.369, "share_of_its_oxygens_on_Si": 0.69, "share_of_its_oxygens_on_Hf": 0.27}}, "Si_O_Si_bridges": 40, "oxygens_on_one_Si": 16, "O_O_bonds": 0}, "structure_from_the_learned_potentials": {"cell_angstrom": [10.5, 10.5, 30.0], "elements": "Si Si Si Si O Si O O O O O O O O Si O Si O O O O Si Si O Si O Si Si O Si O Si O O Si O O Si Si O Si O O O Si O Si O O O O O O O O Si O O O Si O O O O O O Si O O O Si O O O O Hf Hf Hf O O Hf O Hf O Hf O O Hf O O Hf Hf O O Hf Hf O O Hf Hf O O O O Hf O O Hf O Hf O O Hf O O O O O O O Hf O O O O Hf Hf O O O O O Hf Hf O O O O O O O O Hf Hf O Pr O Pr Pr Pr O O O O Pr O O O Pr O O Pr Pr O", "tags": "10110101010010101001100110010000001010010001110011011111001011010101111012222222211112211112212111111122111221212121221211121121221112221212222211111111111111111111", "positions_angstrom": [[4.243, 1.016, 11.255], [0.029, 0.477, 6.465], [1.39, 3.903, 10.92], [1.457, 1.029, 10.118], [0.359, 4.674, 5.826], [8.339, 2.606, 11.65], [9.82, 3.483, 7.848], [9.506, 1.638, 12.295], [0.684, 6.24, 8.035], [8.576, 10.27, 13.999], [0.181, 1.954, 5.813], [3.672, 9.9, 8.117], [10.215, 7.476, 10.397], [10.15, 7.222, 5.837], [4.283, 3.852, 9.765], [7.643, 7.976, 5.914], [10.307, 6.175, 9.437], [6.54, 6.491, 7.713], [8.519, 3.264, 5.545], [6.249, 9.834, 8.075], [3.919, 7.571, 12.963], [5.299, 6.483, 8.724], [2.772, 0.63, 7.516], [2.797, 4.232, 10.173], [9.85, 0.242, 13.111], [7.267, 3.893, 7.767], [9.726, 9.904, 8.986], [9.618, 5.452, 17.154], [4.418, 3.445, 8.216], [9.18, 8.419, 6.341], [9.658, 9.838, 5.665], [4.358, 3.107, 6.646], [4.987, 6.878, 5.634], [2.139, 1.494, 8.744], [2.765, 4.363, 13.573], [1.559, 10.446, 6.673], [2.643, 0.703, 11.17], [0.732, 6.16, 6.405], [6.57, 6.749, 6.124], [5.094, 7.891, 9.513], [3.713, 6.039, 6.297], [9.44, 8.628, 7.96], [3.912, 6.239, 7.901], [1.571, 4.03, 12.508], [4.991, 9.44, 8.938], [2.395, 5.813, 14.309], [8.556, 4.02, 8.722], [9.779, 0.637, 7.909], [4.533, 0.866, 12.799], [9.171, 7.069, 12.962], [2.232, 6.563, 5.904], [7.037, 1.659, 11.627], [5.273, 5.231, 9.868], [10.19, 9.443, 12.175], [8.466, 2.973, 9.955], [10.263, 7.811, 12.054], [7.074, 5.351, 5.474], [8.817, 5.601, 9.045], [8.284, 4.073, 12.23], [9.993, 3.36, 6.236], [0.385, 4.997, 10.367], [0.8, 2.428, 10.589], [3.708, 4.437, 5.949], [0.629, 10.181, 9.794], [3.584, 1.677, 6.557], [9.688, 6.486, 15.933], [7.146, 3.866, 6.142], [4.676, 2.469, 10.545], [5.026, 10.408, 10.302], [8.492, 10.143, 9.943], [2.467, 7.379, 13.626], [5.812, 2.971, 5.912], [0.827, 2.763, 20.697], [0.79, 6.665, 24.473], [7.793, 6.665, 24.466], [4.293, 0.046, 22.996], [6.042, 2.711, 24.096], [7.792, 0.048, 22.997], [6.042, 4.181, 22.703], [9.544, 6.71, 22.51], [9.541, 2.71, 24.103], [2.818, 8.29, 18.739], [4.334, 9.576, 19.295], [7.732, 2.844, 20.561], [0.962, 9.644, 18.998], [6.043, 6.709, 22.51], [9.543, 4.182, 22.712], [4.292, 4.407, 19.058], [0.712, 5.54, 20.867], [4.271, 5.632, 20.797], [7.617, 9.7, 18.848], [7.793, 5.296, 22.993], [7.788, 3.858, 24.523], [9.461, 5.961, 18.72], [0.792, 5.298, 22.999], [7.691, 4.27, 19.073], [2.547, 3.156, 18.857], [5.92, 8.399, 18.815], [0.878, 4.21, 19.249], [2.576, 1.728, 20.392], [5.944, 0.412, 18.846], [2.432, 5.698, 18.994], [2.539, 1.462, 22.513], [2.541, 9.434, 22.712], [9.536, 1.648, 20.382], [9.616, 0.16, 18.931], [4.78, 1.322, 15.531], [0.79, 0.048, 22.999], [6.044, 1.458, 22.513], [6.097, 7.02, 20.353], [2.538, 6.712, 22.515], [9.573, 3.226, 18.987], [4.292, 5.297, 22.994], [8.274, 4.551, 17.011], [4.294, 6.663, 24.469], [2.623, 0.352, 18.827], [9.541, 9.433, 22.707], [4.293, 3.856, 24.521], [0.857, 0.289, 20.853], [6.043, 9.43, 22.706], [6.03, 1.766, 20.365], [7.763, 0.342, 20.797], [7.856, 5.584, 20.829], [0.792, 1.416, 24.474], [6.088, 5.638, 18.96], [9.549, 6.91, 20.488], [2.542, 2.71, 24.099], [4.323, 2.867, 20.584], [7.791, 9.107, 24.524], [0.789, 9.108, 24.524], [0.714, 8.082, 20.296], [0.603, 4.782, 17.21], [2.605, 7.036, 20.438], [2.541, 7.961, 24.1], [4.293, 9.105, 24.523], [0.792, 3.858, 24.526], [8.003, 8.129, 20.17], [7.792, 1.416, 24.472], [4.331, 8.156, 20.77], [4.291, 1.414, 24.468], [2.542, 4.183, 22.71], [9.541, 1.461, 22.516], [6.042, 7.959, 24.096], [9.541, 7.96, 24.096], [2.885, 3.176, 14.645], [9.669, 8.823, 15.581], [0.61, 8.68, 17.331], [8.515, 4.906, 14.313], [5.633, 6.266, 12.472], [2.271, 6.65, 16.797], [0.577, 0.449, 14.141], [6.392, 5.64, 14.371], [6.004, 3.166, 18.654], [8.036, 9.403, 16.986], [2.869, 0.786, 14.567], [1.289, 7.412, 12.512], [4.058, 5.014, 17.113], [4.21, 4.553, 12.873], [5.208, 3.738, 15.585], [2.221, 8.31, 14.923], [4.282, 0.335, 20.882], [6.587, 0.926, 14.095], [7.026, 1.096, 9.273], [7.186, 2.922, 14.717]]}, "structure_after_r2SCAN": {"cell_angstrom": [10.5, 10.5, 30.0], "elements": "Si Si Si Si O Si O O O O O O O O Si O Si O O O O Si Si O Si O Si Si O Si O Si O O Si O O Si Si O Si O O O Si O Si O O O O O O O O Si O O O Si O O O O O O Si O O O Si O O O O Hf Hf Hf O O Hf O Hf O Hf O O Hf O O Hf Hf O O Hf Hf O O Hf Hf O O O O Hf O O Hf O Hf O O Hf O O O O O O O Hf O O O O Hf Hf O O O O O Hf Hf O O O O O O O O Hf Hf O Pr O Pr Pr Pr O O O O Pr O O O Pr O O Pr Pr O", "tags": "10110101010010101001100110010000001010010001110011011111001011010101111012222222211112211112212111111122111221212121221211121121221112221212222211111111111111111111", "positions_angstrom": [[4.234, 1.024, 11.338], [0.029, 0.477, 6.465], [1.442, 3.958, 10.958], [1.487, 1.039, 10.137], [0.359, 4.674, 5.826], [8.282, 2.794, 11.698], [9.82, 3.483, 7.848], [9.48, 1.794, 12.198], [0.684, 6.24, 8.035], [8.619, 10.484, 13.968], [0.181, 1.954, 5.813], [3.672, 9.9, 8.117], [10.271, 7.516, 10.35], [10.15, 7.222, 5.837], [4.288, 3.845, 9.757], [7.643, 7.976, 5.914], [10.315, 6.18, 9.439], [6.54, 6.491, 7.713], [8.519, 3.264, 5.545], [6.236, 9.975, 8.095], [3.965, 7.433, 12.538], [5.299, 6.483, 8.724], [2.772, 0.63, 7.516], [2.833, 4.296, 10.179], [9.842, 0.386, 12.97], [7.267, 3.893, 7.767], [9.726, 9.904, 8.986], [10.17, 6.254, 16.99], [4.418, 3.445, 8.216], [9.18, 8.419, 6.341], [9.658, 9.838, 5.665], [4.358, 3.107, 6.646], [4.987, 6.878, 5.634], [2.139, 1.494, 8.744], [2.816, 4.48, 13.682], [1.559, 10.446, 6.673], [2.672, 0.647, 11.156], [0.732, 6.16, 6.405], [6.57, 6.749, 6.124], [5.128, 7.925, 9.453], [3.713, 6.039, 6.297], [9.44, 8.628, 7.96], [3.912, 6.239, 7.901], [1.681, 4.203, 12.528], [5.006, 9.5, 8.958], [2.54, 6.021, 14.275], [8.556, 4.02, 8.722], [9.779, 0.637, 7.909], [4.52, 0.963, 12.896], [9.15, 7.068, 12.776], [2.232, 6.563, 5.904], [6.994, 1.818, 11.724], [5.301, 5.217, 9.86], [10.102, 9.518, 12.111], [8.423, 3.054, 9.999], [10.262, 7.894, 11.999], [7.074, 5.351, 5.474], [8.817, 5.601, 9.045], [8.163, 4.254, 12.286], [9.993, 3.36, 6.236], [0.394, 4.998, 10.37], [0.91, 2.46, 10.656], [3.708, 4.437, 5.949], [0.628, 10.213, 9.791], [3.584, 1.677, 6.557], [10.121, 7.18, 15.704], [7.146, 3.866, 6.142], [4.66, 2.479, 10.573], [5.049, 10.434, 10.363], [8.506, 10.116, 9.965], [2.632, 7.498, 13.414], [5.812, 2.971, 5.912], [1.494, 3.669, 20.62], [1.43, 7.589, 24.339], [8.434, 7.589, 24.332], [4.933, 0.97, 22.861], [6.683, 3.635, 23.962], [8.433, 0.972, 22.863], [6.683, 5.105, 22.569], [10.185, 7.634, 22.376], [10.182, 3.634, 23.968], [3.455, 9.113, 18.505], [4.954, 10.449, 19.139], [8.376, 3.74, 20.42], [1.594, 10.607, 18.741], [6.684, 7.633, 22.376], [10.184, 5.106, 22.577], [4.955, 5.264, 18.952], [1.34, 6.469, 20.701], [4.922, 6.55, 20.671], [8.228, 10.584, 18.844], [8.434, 6.22, 22.858], [8.429, 4.782, 24.389], [9.845, 6.922, 18.474], [1.433, 6.222, 22.864], [8.311, 5.139, 18.927], [3.191, 3.976, 18.711], [6.553, 9.272, 18.735], [1.569, 5.064, 19.16], [3.224, 2.596, 20.278], [6.57, 1.292, 18.734], [3.129, 6.517, 18.893], [3.18, 2.386, 22.379], [3.182, 10.358, 22.578], [10.19, 2.563, 20.268], [10.238, 1.074, 18.833], [4.925, 1.517, 15.627], [1.431, 0.972, 22.864], [6.685, 2.382, 22.378], [6.692, 7.892, 20.233], [3.179, 7.637, 22.38], [10.248, 4.154, 18.906], [4.933, 6.221, 22.86], [8.938, 5.213, 16.87], [4.935, 7.587, 24.334], [3.277, 1.225, 18.721], [10.182, 10.357, 22.572], [4.934, 4.78, 24.387], [1.517, 1.184, 20.697], [6.684, 10.355, 22.572], [6.662, 2.663, 20.241], [8.4, 1.263, 20.692], [8.482, 6.459, 20.694], [1.432, 2.34, 24.339], [6.702, 6.504, 18.822], [10.126, 7.769, 20.325], [3.183, 3.634, 23.964], [4.953, 3.783, 20.479], [8.431, 10.031, 24.389], [1.43, 10.032, 24.39], [1.262, 8.94, 19.882], [1.215, 5.774, 17.17], [3.202, 7.935, 20.263], [3.182, 8.885, 23.966], [4.934, 10.029, 24.388], [1.433, 4.782, 24.392], [8.604, 9.026, 20.157], [8.433, 2.34, 24.338], [4.898, 9.063, 20.626], [4.932, 2.338, 24.333], [3.183, 5.107, 22.575], [10.182, 2.386, 22.382], [6.683, 8.883, 23.962], [10.182, 8.884, 23.962], [2.806, 3.347, 14.81], [10.109, 9.486, 15.539], [1.519, 10.23, 16.756], [8.614, 5.302, 14.37], [5.783, 6.181, 12.348], [3.012, 7.285, 16.624], [0.636, 0.615, 13.92], [6.492, 5.956, 14.385], [6.63, 4.014, 18.549], [8.656, 10.178, 17.027], [2.908, 0.864, 14.842], [1.283, 7.578, 12.538], [4.635, 5.717, 16.953], [4.355, 4.505, 13.118], [5.248, 4.022, 15.48], [2.714, 8.596, 14.597], [4.927, 1.235, 20.745], [6.653, 1.222, 14.147], [7.057, 1.122, 9.42], [7.284, 3.248, 14.782]]}, "notes_on_the_results": {"known_limit": "Where our DFT code holds a lanthanide's 4f shell in the core, it uses pslibrary's PAW files with an added f projector. That projector was set by agreement with VASP, so a repeat in VASP isn't wholly independent. "}, "run_times": ["melt and quench of 2 cells with the learned potential PET-MAD, 64 runs (164 atoms): 1,977 to 4,476 s each on 4 vCPUs (AMD EPYC, Intel Xeon).", "r²SCAN relaxation in our DFT code, 128 runs (164 atoms): 141 to 1,120 s each on 16 vCPUs (AMD EPYC, Intel Xeon).", "HSE06 single point in our DFT code, 4 runs (164 atoms): 504 to 854 s each on 16 vCPUs (AMD EPYC, Intel Xeon)."]}